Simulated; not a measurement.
{"fragment": "CH3CH2CH2CH", "formula": "C4H8", "face": "CsCl-type RuSi(110)", "about": "Part of a network of reactions for the thermal atomic layer deposition of RuSi on itself. The slab was cut from the crystal at rev-vdW-DF2's lattice (a = 2.931 Å), and is 6.3 Å thick, with its lowest 50% of atoms held and Ru and Si outermost. In rev-vdW-DF2 it had the lowest surface energy of 8 endings of 5 low-index faces that aren't polar, each in its smallest cell, at chemical potentials midway between those of the film's equilibria with its two neighbouring solids. In rev-vdW-DF2's tests of this slab with Cl, CO and an adatom, a finer k-mesh than the energies' moved an energy of adsorption by up to 0.03 eV (1.5%), a wider cell (where the site was the same) by 0.02 eV (1.1%), and more held layers by 0.04 eV (2.2%), where the percentages are of those energies' mean size. The film is taken to be this form of the crystal, though it may grow in another, or be amorphous.", "method": "Plane-wave PAW DFT. rev-vdW-DF2 made the structures and vibrations, from starts that learned potentials proposed, and r²SCAN+rVV10, optB88-vdW and RPBE are single points on those structures. optB88-vdW is close kin to rev-vdW-DF2, so their agreement shows little, and RPBE has no dispersion, so it binds large fragments too weakly. A star marks what is adsorbed. Each fragment is alone in its cell on a clean face, where a film that grows is crowded and rough. Energies are electronic, with no zero-point energy unless they say so. The slab is Ru32Si32, with its lowest 32 atoms held, in a cell of 0.97 nm² by 25 Å, with a dipole correction. Its k-mesh is 2×2 shifted for structures and 3×3 for energies, which are extrapolated from a Gaussian smearing of 0.2 eV. Each energy had a search for lower electronic states. rev-vdW-DF2's also tested for a magnet, and the other methods have spin only where it found one. Free molecules and solids were relaxed in rev-vdW-DF2 too, in cells and meshes of their own, and each method has one cutoff for them and the slab. Atoms count as bonded within 1.22 times the sum of their covalent radii plus 0.1 Å, and hollows of different stacking aren't told apart. Wavenumbers are with the slab held still, so by the reduced mass the stretch of a bond to one of its atoms is too low, by up to about half where that atom is much the lighter.", "search": "The learned potential PET-MAD relaxed 112 starts, which were made by docking it at random sites. It then tried 64 changes to the lowest. Another learned potential relaxed 144 more starts. DFT relaxed 5 of the proposed structures.", "known_errors": ["Against 9 binding energies of H, O and small molecules on Ru, Rh and Ir, derived from measurements, the mean absolute error was 0.33 eV (29% of the mean size) in rev-vdW-DF2, 0.49 (43%) in r²SCAN+rVV10, 0.33 (29%) in optB88-vdW and 0.29 (25%) in RPBE. In rev-vdW-DF2, all of them were too strong. RPBE's error is mostly that of NH₃ and two alkanes, which it binds too weakly or not at all. In rev-vdW-DF2, 7 differences between them of over 0.2 eV (0.61 on average) were 25% off, and 100% had the right sign. So rev-vdW-DF2 missed our pass mark (0.2 eV and 25%, with differences under 50% off and 85% right in sign). Trends between faces are barely tested. No measured case had a halogen, a precursor or a large ligand, or was on Mo or a compound.", "A random 75 early fragments were searched again, about three times as hard and from another seed. In rev-vdW-DF2 that found a state over 0.1 eV lower (3% of a mean formation energy) in 6 of them, by at most 0.8 eV. The larger ones among them had had about 50 to 65 starts on PET-MAD, where later ones have 112."], "first_starts_that_became_something_else_on_PET-MAD": {"CH3CH2CHCH2*": 2, "cyclo[CH(CH3)CH2CH2]*": 1, "CH3CH2CCH* + 2 H*": 1}, "formation_energy_eV": {"reaction": "4 CH4(g) → CH3CH2CH2CH* + 4 H2(g)", "rev-vdW-DF2": 2.93, "r²SCAN+rVV10": 3.2, "optB88-vdW": 2.95, "RPBE": 4.34, "range": "1.41 eV, 42% of their mean size (0.27 eV without RPBE)", "signs": "agree"}, "in_rev-vdW-DF2": {"bonded": "C to 2 Ru and 1 Si; H to 1 Ru", "bonds_to_the_slab_Å": {"C1–Si(s)": [1.86], "C1–Ru(s)": [2.18, 2.37], "H2–Ru(s)": [1.85]}, "own_bonds_Å": {"C1–H2": 1.19, "C1–C3": 1.53, "C3–C6": 1.54, "C6–C9": 1.53}, "bader_charge_e": -0.9, "bader_charges_e": {"C1": -0.95, "C3": 0.07, "C6": 0.05, "C9": 0.02}, "work_function_eV": {"clean": 5.14, "with_it": 4.62}, "d_band_centre_of_the_bonded_atoms_when_clean_eV": -1.33, "largest_move_of_a_slab_atom_Å": 0.27, "wavenumbers_cm-1": "45 65 94 128 197 262 281 378 455 569 656 753 837 865 965 1040 1057 1063 1205 1233 1289 1320 1361 1406 1425 1439 1442 1522 2063 2900 2912 2916 2941 2951 2978 3003", "structure_Å": "C1 0.00 0.00 1.29; H2 -0.18 -1.14 1.56; C3 0.24 0.55 2.69; H4 1.26 0.28 3.00; H5 0.21 1.65 2.65; C6 -0.75 0.05 3.76; H7 -0.73 -1.06 3.78; H8 -0.38 0.38 4.74; C9 -2.19 0.54 3.56; H10 -2.64 0.16 2.63; H11 -2.22 1.64 3.51; H12 -2.83 0.22 4.39; Si(s) -1.20 0.71 0.05; Ru(s) 0.00 -1.91 -0.12; Ru(s) 1.61 0.46 -0.10"}, "run_times": ["a search for a fragment's poses with the learned potential PET-MAD (76 atoms): 286 s on 16 vCPUs (AMD EPYC).", "relaxations with a learned potential, and not DFT (76 atoms): 26 s on one shared H100.", "rev-vdW-DF2 relaxation of a slab, 6 runs (64 to 76 atoms): 22 to 166 s each on 16 vCPUs (AMD EPYC).", "rev-vdW-DF2 single point on a slab, with a search for lower electronic states, 3 runs (64 to 76 atoms): 13 to 224 s each on 16 vCPUs (AMD EPYC).", "r²SCAN+rVV10 single point on a slab, with a search for lower electronic states, 2 runs (64 to 76 atoms): 79 to 113 s each on 16 vCPUs (AMD EPYC).", "optB88-vdW single point on a slab, with a search for lower electronic states, 2 runs (64 to 76 atoms): 22 to 51 s each on 16 vCPUs (AMD EPYC).", "RPBE single point on a slab, with a search for lower electronic states, 2 runs (64 to 76 atoms): 19 to 73 s each on 16 vCPUs (AMD EPYC).", "rev-vdW-DF2 force constants of an adsorbate by finite differences in the DFT code, 2 runs (76 atoms): 449 to 469 s each on 16 vCPUs (AMD EPYC)."]}